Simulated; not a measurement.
{"material": "amorphous Y₂Zr₂O₇ on Si₃Ge", "family": "amorphous insulators on silicon, germanium and other cubic channels", "design": {"channel": "Si3Ge", "host": "Zr", "guest": "Y", "share": 0.5, "nitrogen": 0}, "what": "one periodic stack of amorphous Y₂Zr₂O₇ and Si₃Ge(001), with two interfaces", "formula": "Y20Zr20Ge24O86Si64", "method": "A stack is periodic, with two abrupt interfaces on Si₃Ge(001), and has no native oxide, interlayer, hydrogen or fixed charge. The insulator has just enough extra anions to take the electrons of the faces' cut bonds. The channel is an unstrained, ordered cell of eight atoms, and not a random alloy. The insulator was melted and quenched between the faces by the learned potential PET-MAD, with every mass set to 25 u, under restraints that keep the channel whole, its back bonds free of anions, the anions apart and the film unpolarised. Then r²SCAN relaxed it for up to about eight steps at one k-point, with the channel's inner planes held, and lined up the two sides by the potentials at their atoms. The insulator's edges are medians over 6 cells of the glass alone, which PET-MAD quenched and r²SCAN relaxed. They are from PBE0 with 1/ε∞ of exact exchange, in one snapshot of PET-MAD's zero-point and 300 K vibrations. The channel's edges are HSE06's at r²SCAN's lattice, with the valence edge raised as spin–orbit coupling raises r²SCAN's. The code is our DFT code, but for the channel's lattice and spin–orbit shift and the glass's ε∞, which are VASP's.", "check_against_measurements": {"summary": "This method failed its check, against internal photoemission from one group on 12 channels and photoemission from seven groups on silicon. Between channels, a change in the insulator's conduction edge over the channel's valence edge was 0.68 eV off (root mean square), where 0.5 was allowed and predicting no change gives 0.70. A change of insulator was 0.69 eV off for electrons, against 0.64, and 0.87 for holes, against 0.92. Without silica, both were about twice as far off as predicting no change. Against internal photoemission, the conduction edges of insulators other than silica lay 0.5 eV too low on silicon, on average, and 0.5 eV too high on germanium. Barriers for holes were 0.7 eV too high on average, and Al₂O₃'s and HfO₂'s on silicon 0.9 to 2.3 eV too high. Nine of the alloy channels weren't compared, SiGe among them. The channel's gap, which the barrier for electrons subtracts, is unchecked, as are the density, the permittivity and the bonds.", "properties": {}}, "caveats": ["The potential feels no long-range field, and it sets where the ions near the interface end up, and so the interface's dipole. Melting eight pairs again in r²SCAN moved their mean barriers by up to 0.7 eV, and the standard errors leave that out.", "A stack has a gap if r²SCAN gives it over 0.3 eV at its one k-point. The others are averaged in, and the mean is unsound if they are the majority.", "By our own rule, a cell is partly crystallised if its cations' strongest Bragg peak is over half a perfect crystal's. Glassy ones have 0.15 to 0.4 of it, and some lie between.", "The hybrid's gaps of these glasses can miss those of real films by about 2 eV either way. Silica's is 9.9 eV against a measured 8.9 (Afanas'ev and Stesmans, 2000)."], "against_photoemission": "This very pair wasn't compared. In the check's Y₂O₃ on Si, the insulator's conduction edge over the channel's valence edge is 0.13 eV below the median of 2 series of measurements (whose values span 0.4 eV), and the barrier for holes is 0.14 eV below the median of 2 series of measurements (whose values span 0.8 eV). In the check's ZrO₂ on Si, the insulator's conduction edge over the channel's valence edge is 0.57 eV below the median of 3 series of measurements (whose values span 1.0 eV), and the barrier for holes is 0.30 eV above the median of 3 series of measurements (whose values span 0.6 eV). This design may miss by another amount.", "this_stack": {"electron_barrier_ev": 1.073, "hole_barrier_ev": 3.741, "r2scan_gap_at_one_k_point_ev": 0.241}, "mean_of_all_stacks": {"electron_barrier_ev": 1.617, "hole_barrier_ev": 3.195, "percent_with_a_gap": 90.0}, "partly_crystallised": false, "strongest_bragg_peak_of_the_cations": 0.432, "mean_atom_of_the_channel_faces": {"bonds_to_insulator_anions": 2.062, "bonds_to_insulator_cations": 0.0, "bonds_along_the_face": 0.0, "share_with_under_four_bonds": 0.062}, "largest_force_left_ev_angstrom": 0.155, "quench_ps": 13.8, "structure_from_learned_potential": {"lattice_angstrom": [[10.99, 0.0, 0.0], [0.0, 10.99, 0.0], [0.0, 0.0, 30.574]], "sites_fractional": [["Si", 0.9838, 0.9855, 0.4542], ["Si", 0.2771, 0.2731, 0.4576], ["Si", 0.9582, 0.4893, 0.4493], ["Si", 0.287, 0.7463, 0.4561], ["Si", 0.4727, 0.9723, 0.4538], ["Si", 0.7765, 0.2625, 0.4462], ["Si", 0.4918, 0.4714, 0.4559], ["Si", 0.7763, 0.7778, 0.4544], ["Ge", 0.1257, 0.3787, 0.412], ["Si", 0.3735, 0.1251, 0.4097], ["Ge", 0.1287, 0.8612, 0.4132], ["Si", 0.3913, 0.6184, 0.4074], ["Ge", 0.6242, 0.3665, 0.4061], ["Si", 0.886, 0.1225, 0.404], ["Ge", 0.6251, 0.8759, 0.4088], ["Si", 0.8686, 0.6347, 0.4036], ["Si", 0.0071, 0.2531, 0.361], ["Ge", 0.2464, 0.9983, 0.3633], ["Si", 0.003, 0.7508, 0.3608], ["Ge", 0.2512, 0.5021, 0.3622], ["Si", 0.4964, 0.244, 0.3609], ["Ge", 0.7501, 0.0016, 0.3604], ["Si", 0.5049, 0.7489, 0.3609], ["Ge", 0.7454, 0.5015, 0.3597], ["Si", 0.1236, 0.1264, 0.3145], ["Si", 0.3764, 0.3736, 0.3145], ["Si", 0.1236, 0.6264, 0.3145], ["Si", 0.3764, 0.8736, 0.3145], ["Si", 0.6236, 0.1264, 0.3145], ["Si", 0.8764, 0.3736, 0.3145], ["Si", 0.6236, 0.6264, 0.3145], ["Si", 0.8764, 0.8736, 0.3145], ["Si", 0.9986, 0.0014, 0.2706], ["Si", 0.2514, 0.2486, 0.2706], ["Si", 0.9986, 0.5014, 0.2706], ["Si", 0.2514, 0.7486, 0.2706], ["Si", 0.4986, 0.0014, 0.2706], ["Si", 0.7514, 0.2486, 0.2706], ["Si", 0.4986, 0.5014, 0.2706], ["Si", 0.7514, 0.7486, 0.2706], ["Ge", 0.1236, 0.3736, 0.2257], ["Si", 0.3764, 0.1264, 0.2257], ["Ge", 0.1236, 0.8736, 0.2257], ["Si", 0.3764, 0.6264, 0.2257], ["Ge", 0.6236, 0.3736, 0.2257], ["Si", 0.8764, 0.1264, 0.2257], ["Ge", 0.6236, 0.8736, 0.2257], ["Si", 0.8764, 0.6264, 0.2257], ["Si", 0.9986, 0.2486, 0.1797], ["Ge", 0.2514, 0.0014, 0.1797], ["Si", 0.9986, 0.7486, 0.1797], ["Ge", 0.2514, 0.5014, 0.1797], ["Si", 0.4986, 0.2486, 0.1797], ["Ge", 0.7514, 0.0014, 0.1797], ["Si", 0.4986, 0.7486, 0.1797], ["Ge", 0.7514, 0.5014, 0.1797], ["Si", 0.1236, 0.1264, 0.1348], ["Si", 0.3764, 0.3736, 0.1348], ["Si", 0.1236, 0.6264, 0.1348], ["Si", 0.3764, 0.8736, 0.1348], ["Si", 0.6236, 0.1264, 0.1348], ["Si", 0.8764, 0.3736, 0.1348], ["Si", 0.6236, 0.6264, 0.1348], ["Si", 0.8764, 0.8736, 0.1348], ["Si", 0.0054, 0.9971, 0.0924], ["Si", 0.2506, 0.2469, 0.0896], ["Si", 0.9938, 0.5118, 0.088], ["Si", 0.2559, 0.745, 0.0907], ["Si", 0.4959, 0.0043, 0.089], ["Si", 0.7545, 0.2448, 0.093], ["Si", 0.4963, 0.5034, 0.0926], ["Si", 0.7453, 0.7536, 0.0879], ["Ge", 0.1292, 0.3841, 0.0467], ["Si", 0.3619, 0.1137, 0.0413], ["Ge", 0.1489, 0.8931, 0.0488], ["Si", 0.4046, 0.65, 0.0473], ["Ge", 0.6091, 0.356, 0.0528], ["Si", 0.8942, 0.133, 0.0508], ["Ge", 0.6167, 0.88, 0.0414], ["Si", 0.8663, 0.6383, 0.0382], ["Si", 0.9826, 0.281, 0.0041], ["Ge", 0.2428, 0.988, 0.9842], ["Si", 0.9036, 0.76, 0.9719], ["Ge", 0.2856, 0.5056, 0.0091], ["Si", 0.476, 0.2612, 0.0002], ["Ge", 0.7733, 0.0129, 0.0038], ["Si", 0.4894, 0.8118, 0.9795], ["Ge", 0.732, 0.4795, 0.0067], ["Zr", 0.8272, 0.356, 0.6387], ["O", 0.9514, 0.091, 0.6783], ["Y", 0.3099, 0.245, 0.8363], ["O", 0.9691, 0.7493, 0.7086], ["Y", 0.7769, 0.005, 0.6378], ["O", 0.2994, 0.063, 0.8121], ["O", 0.435, 0.7725, 0.5794], ["Y", 0.2643, 0.6179, 0.8259], ["O", 0.016, 0.9654, 0.7494], ["O", 0.5327, 0.3876, 0.7072], ["O", 0.8992, 0.6699, 0.5768], ["O", 0.316, 0.8783, 0.7478], ["Zr", 0.9289, 0.62, 0.8873], ["Zr", 0.4684, 0.4302, 0.9206], ["Zr", 0.2606, 0.809, 0.6045], ["Zr", 0.1242, 0.6375, 0.708], ["Y", 0.2196, 0.7292, 0.9238], ["O", 0.0193, 0.2583, 0.9536], ["Y", 0.1694, 0.9166, 0.8037], ["O", 0.9252, 0.456, 0.9111], ["O", 0.5779, 0.6624, 0.701], ["O", 0.3998, 0.391, 0.9891], ["O", 0.0941, 0.4284, 0.5606], ["O", 0.5868, 0.3918, 0.8703], ["O", 0.5273, 0.6967, 0.9483], ["O", 0.7224, 0.9774, 0.5687], ["O", 0.4227, 0.5632, 0.8752], ["O", 0.8354, 0.2319, 0.792], ["O", 0.3669, 0.4029, 0.6017], ["O", 0.0392, 0.2313, 0.7408], ["O", 0.769, 0.3226, 0.7056], ["O", 0.544, 0.8835, 0.7449], ["Y", 0.3852, 0.9779, 0.6803], ["O", 0.9354, 0.7719, 0.8394], ["Zr", 0.4264, 0.7377, 0.734], ["O", 0.8856, 0.9005, 0.9849], ["O", 0.0233, 0.519, 0.7462], ["O", 0.2617, 0.667, 0.5008], ["Y", 0.0686, 0.2233, 0.5462], ["O", 0.7442, 0.121, 0.9617], ["Y", 0.7488, 0.5627, 0.54], ["O", 0.9582, 0.562, 0.4956], ["O", 0.119, 0.5877, 0.8796], ["Y", 0.0917, 0.6324, 0.5397], ["O", 0.3339, 0.3835, 0.7851], ["O", 0.3746, 0.8633, 0.4682], ["O", 0.7968, 0.9686, 0.7871], ["O", 0.7728, 0.6687, 0.7611], ["O", 0.8061, 0.7078, 0.9356], ["O", 0.5121, 0.1626, 0.8471], ["Zr", 0.0522, 0.9252, 0.6854], ["Zr", 0.6207, 0.2117, 0.7008], ["O", 0.2319, 0.3527, 0.683], ["Zr", 0.9002, 0.6877, 0.6409], ["O", 0.3396, 0.8332, 0.9767], ["O", 0.7822, 0.3799, 0.5757], ["O", 0.0636, 0.5743, 0.6507], ["Y", 0.1277, 0.3981, 0.9113], ["Y", 0.5142, 0.9622, 0.5653], ["O", 0.5808, 0.1704, 0.7648], ["O", 0.5487, 0.8977, 0.859], ["O", 0.253, 0.7898, 0.8565], ["O", 0.5512, 0.9207, 0.9492], ["Y", 0.9279, 0.9301, 0.5524], ["Y", 0.4834, 0.9997, 0.8023], ["O", 0.0056, 0.336, 0.6421], ["O", 0.3259, 0.3358, 0.9009], ["O", 0.7264, 0.7174, 0.4984], ["Y", 0.6044, 0.0774, 0.9078], ["O", 0.6518, 0.4339, 0.7901], ["Zr", 0.657, 0.2612, 0.8198], ["O", 0.7093, 0.2032, 0.6366], ["Y", 0.8003, 0.305, 0.9294], ["Y", 0.4261, 0.576, 0.5576], ["O", 0.5261, 0.0183, 0.499], ["Y", 0.6953, 0.5097, 0.7228], ["Zr", 0.6391, 0.7918, 0.9018], ["O", 0.868, 0.374, 0.4625], ["O", 0.8814, 0.8801, 0.4736], ["Zr", 0.3791, 0.2201, 0.6108], ["O", 0.1924, 0.053, 0.6828], ["O", 0.2436, 0.6131, 0.5928], ["O", 0.6657, 0.4512, 0.9536], ["O", 0.9146, 0.1204, 0.5774], ["O", 0.7284, 0.2028, 0.4902], ["O", 0.7483, 0.7883, 0.66], ["O", 0.6048, 0.611, 0.5917], ["Zr", 0.9442, 0.6639, 0.783], ["O", 0.1172, 0.8254, 0.5649], ["O", 0.7623, 0.9312, 0.897], ["Zr", 0.1001, 0.2119, 0.6791], ["O", 0.7357, 0.051, 0.709], ["O", 0.449, 0.1729, 0.671], ["O", 0.1328, 0.712, 0.7773], ["O", 0.0331, 0.0154, 0.8443], ["O", 0.1914, 0.2295, 0.6068], ["O", 0.5102, 0.1665, 0.5737], ["Zr", 0.5727, 0.5516, 0.8325], ["Zr", 0.8875, 0.1048, 0.7466], ["O", 0.5712, 0.9326, 0.6396], ["O", 0.1748, 0.7976, 0.6659], ["O", 0.9455, 0.8833, 0.6307], ["O", 0.9185, 0.5315, 0.8259], ["O", 0.3332, 0.9864, 0.6089], ["O", 0.8586, 0.3659, 0.9993], ["O", 0.7466, 0.1937, 0.8731], ["O", 0.5216, 0.2353, 0.9503], ["O", 0.4019, 0.778, 0.6664], ["O", 0.8032, 0.5331, 0.6593], ["Y", 0.9933, 0.3606, 0.7941], ["O", 0.3797, 0.3786, 0.4703], ["Zr", 0.8752, 0.9476, 0.8457], ["Zr", 0.1771, 0.4396, 0.6161], ["Zr", 0.3614, 0.4128, 0.7237], ["O", 0.2206, 0.2239, 0.5025], ["O", 0.3037, 0.5862, 0.7186], ["O", 0.246, 0.5431, 0.9539], ["Zr", 0.5698, 0.7438, 0.6383], ["Y", 0.7152, 0.1878, 0.5574], ["O", 0.0277, 0.7331, 0.9436], ["Y", 0.7253, 0.8432, 0.7315], ["O", 0.4519, 0.6385, 0.7906], ["O", 0.1241, 0.325, 0.8447], ["O", 0.5489, 0.5163, 0.5031], ["O", 0.6937, 0.6533, 0.8617], ["O", 0.0205, 0.0463, 0.5013]]}, "structure_after_r2scan": {"lattice_angstrom": [[10.99, 0.0, 0.0], [0.0, 10.99, 0.0], [0.0, 0.0, 30.574]], "sites_fractional": [["Si", 0.9825, 0.9823, 0.4516], ["Si", 0.2726, 0.2732, 0.4544], ["Si", 0.9583, 0.4887, 0.4464], ["Si", 0.285, 0.7484, 0.4534], ["Si", 0.4722, 0.9731, 0.4515], ["Si", 0.7774, 0.2606, 0.4438], ["Si", 0.4879, 0.4713, 0.4528], ["Si", 0.7749, 0.7738, 0.451], ["Ge", 0.1244, 0.3794, 0.4102], ["Si", 0.3725, 0.1255, 0.4088], ["Ge", 0.1281, 0.8611, 0.4116], ["Si", 0.3904, 0.62, 0.4061], ["Ge", 0.623, 0.3645, 0.4053], ["Si", 0.887, 0.1213, 0.4026], ["Ge", 0.6235, 0.8754, 0.4078], ["Si", 0.8693, 0.6334, 0.4016], ["Si", 0.0066, 0.2528, 0.3599], ["Ge", 0.2471, 0.9987, 0.3621], ["Si", 0.0026, 0.7507, 0.3595], ["Ge", 0.252, 0.5027, 0.361], ["Si", 0.4951, 0.2433, 0.3599], ["Ge", 0.7498, 0.0009, 0.3596], ["Si", 0.5045, 0.7486, 0.3598], ["Ge", 0.7445, 0.5, 0.3589], ["Si", 0.1236, 0.1264, 0.3145], ["Si", 0.3764, 0.3736, 0.3145], ["Si", 0.1236, 0.6264, 0.3145], ["Si", 0.3764, 0.8736, 0.3145], ["Si", 0.6236, 0.1264, 0.3145], ["Si", 0.8764, 0.3736, 0.3145], ["Si", 0.6236, 0.6264, 0.3145], ["Si", 0.8764, 0.8736, 0.3145], ["Si", 0.9986, 0.0014, 0.2706], ["Si", 0.2514, 0.2486, 0.2706], ["Si", 0.9986, 0.5014, 0.2706], ["Si", 0.2514, 0.7486, 0.2706], ["Si", 0.4986, 0.0014, 0.2706], ["Si", 0.7514, 0.2486, 0.2706], ["Si", 0.4986, 0.5014, 0.2706], ["Si", 0.7514, 0.7486, 0.2706], ["Ge", 0.1236, 0.3736, 0.2257], ["Si", 0.3764, 0.1264, 0.2257], ["Ge", 0.1236, 0.8736, 0.2257], ["Si", 0.3764, 0.6264, 0.2257], ["Ge", 0.6236, 0.3736, 0.2257], ["Si", 0.8764, 0.1264, 0.2257], ["Ge", 0.6236, 0.8736, 0.2257], ["Si", 0.8764, 0.6264, 0.2257], ["Si", 0.9986, 0.2486, 0.1797], ["Ge", 0.2514, 0.0014, 0.1797], ["Si", 0.9986, 0.7486, 0.1797], ["Ge", 0.2514, 0.5014, 0.1797], ["Si", 0.4986, 0.2486, 0.1797], ["Ge", 0.7514, 0.0014, 0.1797], ["Si", 0.4986, 0.7486, 0.1797], ["Ge", 0.7514, 0.5014, 0.1797], ["Si", 0.1236, 0.1264, 0.1348], ["Si", 0.3764, 0.3736, 0.1348], ["Si", 0.1236, 0.6264, 0.1348], ["Si", 0.3764, 0.8736, 0.1348], ["Si", 0.6236, 0.1264, 0.1348], ["Si", 0.8764, 0.3736, 0.1348], ["Si", 0.6236, 0.6264, 0.1348], ["Si", 0.8764, 0.8736, 0.1348], ["Si", 0.0041, 0.9983, 0.0922], ["Si", 0.2498, 0.2472, 0.0894], ["Si", 0.9945, 0.51, 0.0873], ["Si", 0.2578, 0.7413, 0.0902], ["Si", 0.4984, 0.0021, 0.0888], ["Si", 0.7552, 0.244, 0.0926], ["Si", 0.496, 0.502, 0.0919], ["Si", 0.7452, 0.7526, 0.0868], ["Ge", 0.1282, 0.3817, 0.0452], ["Si", 0.3653, 0.1145, 0.0424], ["Ge", 0.159, 0.9007, 0.0514], ["Si", 0.4047, 0.6476, 0.0444], ["Ge", 0.6112, 0.3561, 0.0518], ["Si", 0.8929, 0.1312, 0.0493], ["Ge", 0.6181, 0.8798, 0.0392], ["Si", 0.8653, 0.6354, 0.0368], ["Si", 0.982, 0.2778, 0.0031], ["Ge", 0.2476, 0.9872, 0.986], ["Si", 0.9053, 0.7547, 0.9698], ["Ge", 0.2851, 0.5007, 0.0081], ["Si", 0.4784, 0.2589, 0.9997], ["Ge", 0.7769, 0.0096, 0.0016], ["Si", 0.4883, 0.8068, 0.979], ["Ge", 0.7329, 0.4769, 0.0046], ["Zr", 0.8221, 0.3532, 0.636], ["O", 0.9475, 0.0821, 0.6767], ["Y", 0.3043, 0.2366, 0.834], ["O", 0.967, 0.74, 0.7047], ["Y", 0.7751, 0.0006, 0.6354], ["O", 0.299, 0.0545, 0.8078], ["O", 0.4331, 0.766, 0.5764], ["Y", 0.2555, 0.6075, 0.8238], ["O", 0.0104, 0.9535, 0.747], ["O", 0.5293, 0.3853, 0.7034], ["O", 0.8962, 0.6689, 0.5739], ["O", 0.2988, 0.8659, 0.7421], ["Zr", 0.9338, 0.6147, 0.8858], ["Zr", 0.4596, 0.4227, 0.9195], ["Zr", 0.2594, 0.8022, 0.6022], ["Zr", 0.1182, 0.6267, 0.7052], ["Y", 0.2262, 0.7182, 0.9219], ["O", 0.0168, 0.2526, 0.9521], ["Y", 0.1653, 0.9091, 0.8013], ["O", 0.9249, 0.4494, 0.9077], ["O", 0.5751, 0.6645, 0.6998], ["O", 0.4008, 0.387, 0.9878], ["O", 0.091, 0.4214, 0.5582], ["O", 0.5758, 0.3878, 0.8677], ["O", 0.5217, 0.6936, 0.9454], ["O", 0.7191, 0.9694, 0.5665], ["O", 0.4092, 0.5556, 0.873], ["O", 0.8291, 0.2264, 0.7887], ["O", 0.3635, 0.393, 0.5992], ["O", 0.0351, 0.2221, 0.7391], ["O", 0.7644, 0.3219, 0.7027], ["O", 0.5275, 0.8865, 0.7393], ["Y", 0.3837, 0.971, 0.6788], ["O", 0.9334, 0.7673, 0.8371], ["Zr", 0.4152, 0.7303, 0.7308], ["O", 0.8871, 0.8967, 0.9809], ["O", 0.0135, 0.5112, 0.7431], ["O", 0.255, 0.6682, 0.4973], ["Y", 0.0646, 0.216, 0.5439], ["O", 0.7455, 0.1157, 0.9588], ["Y", 0.7492, 0.5596, 0.537], ["O", 0.9582, 0.5597, 0.4931], ["O", 0.1197, 0.5799, 0.8784], ["Y", 0.091, 0.6271, 0.5378], ["O", 0.3318, 0.3761, 0.7827], ["O", 0.3728, 0.8651, 0.4658], ["O", 0.7871, 0.9607, 0.7851], ["O", 0.7699, 0.6668, 0.7575], ["O", 0.8091, 0.7039, 0.9319], ["O", 0.508, 0.1583, 0.8451], ["Zr", 0.051, 0.9168, 0.6833], ["Zr", 0.6184, 0.2087, 0.6987], ["O", 0.227, 0.3441, 0.6805], ["Zr", 0.897, 0.6838, 0.6384], ["O", 0.3388, 0.836, 0.9729], ["O", 0.7783, 0.3746, 0.5729], ["O", 0.0592, 0.5654, 0.6472], ["Y", 0.1266, 0.3889, 0.9106], ["Y", 0.5118, 0.9554, 0.5623], ["O", 0.5774, 0.1681, 0.7625], ["O", 0.5476, 0.896, 0.8576], ["O", 0.2457, 0.7823, 0.8535], ["O", 0.5521, 0.9155, 0.9478], ["Y", 0.924, 0.9226, 0.5498], ["Y", 0.4857, 0.9971, 0.8011], ["O", 0.0, 0.3272, 0.6392], ["O", 0.3219, 0.3239, 0.899], ["O", 0.7262, 0.7132, 0.4953], ["Y", 0.6022, 0.0741, 0.9068], ["O", 0.646, 0.4321, 0.788], ["Zr", 0.6512, 0.2592, 0.8182], ["O", 0.7062, 0.1987, 0.6342], ["Y", 0.8006, 0.2993, 0.9285], ["Y", 0.4257, 0.5673, 0.5561], ["O", 0.5285, 0.0172, 0.4968], ["Y", 0.6913, 0.5072, 0.7207], ["Zr", 0.6372, 0.7885, 0.9007], ["O", 0.8668, 0.3747, 0.4587], ["O", 0.8788, 0.8775, 0.4694], ["Zr", 0.3744, 0.2094, 0.6089], ["O", 0.1888, 0.0466, 0.6799], ["O", 0.2426, 0.6054, 0.5901], ["O", 0.6664, 0.4454, 0.9515], ["O", 0.9095, 0.1119, 0.5753], ["O", 0.7347, 0.2, 0.4885], ["O", 0.7453, 0.7855, 0.6572], ["O", 0.6039, 0.6066, 0.5892], ["Zr", 0.9393, 0.6594, 0.7805], ["O", 0.116, 0.82, 0.5629], ["O", 0.7603, 0.929, 0.8944], ["Zr", 0.0938, 0.2046, 0.6769], ["O", 0.7313, 0.0458, 0.7067], ["O", 0.4464, 0.1668, 0.6695], ["O", 0.1278, 0.7009, 0.7742], ["O", 0.0255, 0.0169, 0.8378], ["O", 0.1866, 0.222, 0.604], ["O", 0.5072, 0.1596, 0.572], ["Zr", 0.5605, 0.5467, 0.8306], ["Zr", 0.8841, 0.0954, 0.7451], ["O", 0.5677, 0.9263, 0.6369], ["O", 0.1689, 0.787, 0.6619], ["O", 0.9436, 0.8781, 0.6283], ["O", 0.9169, 0.5279, 0.8236], ["O", 0.3316, 0.9817, 0.6067], ["O", 0.8591, 0.3637, 0.9969], ["O", 0.7418, 0.1933, 0.8707], ["O", 0.5192, 0.2306, 0.9491], ["O", 0.3969, 0.7707, 0.6626], ["O", 0.7978, 0.5306, 0.656], ["Y", 0.9873, 0.3538, 0.7923], ["O", 0.3752, 0.379, 0.4667], ["Zr", 0.8707, 0.9418, 0.8431], ["Zr", 0.1741, 0.4313, 0.6135], ["Zr", 0.3579, 0.4033, 0.721], ["O", 0.214, 0.2245, 0.4993], ["O", 0.2993, 0.5763, 0.7144], ["O", 0.2504, 0.5325, 0.9511], ["Zr", 0.5668, 0.7391, 0.6356], ["Y", 0.7109, 0.1814, 0.5548], ["O", 0.0311, 0.7249, 0.9419], ["Y", 0.711, 0.8388, 0.7286], ["O", 0.4415, 0.6341, 0.7876], ["O", 0.1226, 0.3244, 0.842], ["O", 0.545, 0.5148, 0.5004], ["O", 0.6786, 0.6533, 0.8577], ["O", 0.0186, 0.0396, 0.4993]]}, "definitions": "The barrier for holes is the channel's valence edge less the insulator's, and that for electrons is the insulator's conduction edge less the channel's. By our own rule, the glass's valence edge passes over one filled level for every 20 anions, which in oxides usually puts it 0.2 to 0.7 eV under the highest, and with nitrogen can put it further. Its conduction edge passes over up to as many empty levels that are spread over fewer than ten atoms.", "run_times": ["r²SCAN and HSE06 on the channel's crystal in our DFT code (8 atoms): 120 s on 16 vCPUs (Intel Xeon).", "melt, quench and vibrations of the glass with PET-MAD, 6 runs (99 atoms): 1,968 to 2,516 s each on 4 vCPUs (AMD EPYC).", "r²SCAN relaxation of the glass in our DFT code, 6 runs (99 atoms): 97 to 996 s each on 16 vCPUs (AMD EPYC, Intel Xeon).", "levels of the glass in our DFT code, once with HSE06 and twice with dielectric-dependent PBE0, 6 runs (99 atoms): 216 to 471 s each on 16 vCPUs (AMD EPYC, Intel Xeon).", "melt and quench of the insulator on the channel with PET-MAD, 10 runs (214 atoms): 578 to 1,156 s each on 16 vCPUs (AMD EPYC, Intel Xeon).", "r²SCAN relaxation of the stack in our DFT code, 10 runs (214 atoms): 105 to 393 s each on 16 vCPUs (AMD EPYC, Intel Xeon)."]}